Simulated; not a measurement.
{"formula": "Sr2Ir4ZnGa3", "space_group": "P-4m2", "property": "Mössbauer parameters", "of": {"nucleus": "193Ir"}, "method": {"name": "r²SCAN", "program": "dft", "known_error": "These runs use's own PAW data, which differ from the ground state's."}, "notes": ["Spin–orbit coupling is left out, which can move the gradients at and beside Ir. In our tests it moved some heavy elements' by next to nothing, and Bi's in Bi₂Se₃ by over half."], "structure": {"cell": {"a": 4.298, "c": 10.235}, "sites": [["Sr", "2g", 0, 0.5, 0.2458], ["Ir", "1a", 0, 0, 0], ["Ir", "1b", 0.5, 0.5, 0], ["Ir", "2g", 0, 0.5, 0.6287], ["Zn", "1c", 0.5, 0.5, 0.5], ["Ga", "1d", 0, 0, 0.5], ["Ga", "2g", 0, 0.5, 0.8748]], "relaxed_in": "r²SCAN", "starting_structure": "a calculated one from the Alexandria database"}, "values": {"sites": {"Ir1": {"isomer_shift_mm_per_s": -0.23, "quadrupole_splitting_mm_per_s": 3.62, "Vzz_1e21_V_per_m2": 23.5, "asymmetry": 0, "Vzz_axis": "along c"}, "Ir2": {"isomer_shift_mm_per_s": -0.19, "quadrupole_splitting_mm_per_s": 3.57, "Vzz_1e21_V_per_m2": 23.1, "asymmetry": 0, "Vzz_axis": "along c"}, "Ir3": {"isomer_shift_mm_per_s": 1.03, "quadrupole_splitting_mm_per_s": -1.69, "Vzz_1e21_V_per_m2": -10.6, "asymmetry": 0.48, "Vzz_axis": "along c (towards a neighbouring Ga)"}}, "mean_isomer_shift_mm_per_s": 0.41}, "ground_state": {"method": "r²SCAN", "program": "dft", "energy_above_hull_meV_per_atom": 45, "magnetic_order": "none"}, "notes_on_the_results": {"notes": ["The parameters are for atoms at rest. Velocities are for the γ ray of 73 keV. The splitting has the sign of eQVzz, for the ground level's tabulated quadrupole moment Q of +751 mb (Stone, IAEA, INDC(NDS)-0833, 2021). A site's number counts its element's sites in the structure's order.", "By Löwdin's projections in the DFT code, Ir1's d orbitals hold 8.16 electrons, and dxy + dx²−y² − (dxz + dyz)/2 − dz² is −0.19, with z along the axis of Vzz; Ir2's d orbitals hold 8.16 electrons, and dxy + dx²−y² − (dxz + dyz)/2 − dz² is −0.19, with z along the axis of Vzz; Ir3's d orbitals hold 8.35 electrons, and dxy + dx²−y² − (dxz + dyz)/2 − dz² is +0.04, with z along the axis of Vzz. These counts move charge from anions to cations, so they compare only between sites with like neighbours, and to about 0.03 electron. A positive imbalance makes Vzz more positive, but uneven p orbitals, which aren't counted, often outweigh it.", "The isomer shift is against Ir metal, from the density at the nucleus by a straight line that is fitted to the measured shifts of 7 sites. So few sites make the known error itself unsure, and five of them are complex ions, which we calculated in salts of our own choice."]}, "run_times": {"this_property": ["r²SCAN single point with electric field gradients (10 atoms, 2,048 k-points): 49 s on 4 vCPUs (AMD EPYC).", "r²SCAN single point with electric field gradients on a coarser k-mesh as a check (10 atoms, 968 k-points): 85 s on 4 vCPUs (Intel Xeon).", "r²SCAN single point (10 atoms, 486 k-points): 46 s on 4 vCPUs (AMD EPYC).", "Together these used 12 vCPU-minutes."]}}